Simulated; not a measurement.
{"formula": "Na2UTeO7", "space_group": "Ama2", "property": "refractive index and optical absorption", "method": {"name": "r²SCAN by independent particles, moved to HSE06's gap, without excitons, local fields, phonons or spin–orbit coupling", "program": "dft", "known_error": "In our tests on 54 crystals with direct gaps over 1.2 eV, it missed the refractive index measured below the gap by 3% on average, while Abbe numbers were about a quarter too high, and absorption near the edge was often only half the measured."}, "notes": ["The onsets share the error of HSE06's gap. In our three tests on gaps that end in an empty f level, HSE06 without spin–orbit coupling lay 0 to 1.1 eV above the measured optical gap.", "Coordinates of k are in the reciprocal axes of the conventional cell.", "The remaining notes are on the crystal's structure and ground state.", "Where empty 5f levels set the gap, that in r²SCAN can be far narrower than a hybrid functional's, and we haven't tested it against measurement.", "With spin–orbit coupling a gap in r²SCAN is usually too narrow, so it needn't be nearer the real one than the gap without."], "caution": "Some of these results are doubtful; see the notes after them.", "structure": {"cell": {"a": 7.534, "b": 10.406, "c": 7.531}, "sites": [["Na", "4a", 0, 0, 0], ["Na", "4b", 0.25, 0.2305, 0.2621], ["U", "4b", 0.25, 0.2373, 0.75], ["Te", "4a", 0, 0, 0.5188], ["O", "4b", 0.25, 0.0532, 0.5262], ["O", "4b", 0.25, 0.1474, 0.964], ["O", "4b", 0.25, 0.3279, 0.5401], ["O", "8c", 0.0175, 0.371, 0.1955], ["O", "8c", 0.0457, 0.3786, 0.8363]], "relaxed_in": "r²SCAN", "starting_structure": "a calculated one from the Materials Project"}, "values": {"refractive_index_at_long_wavelengths": 1.88, "electronic_permittivity": 3.52, "refractive_index_at_589_nm": 1.92, "refractive_index_at_589_nm_by_polarisation": {"along a": 1.91, "along b": 1.93, "along c": 1.92}, "birefringence_at_long_wavelengths": 0.027, "birefringence_at_589_nm": 0.025, "abbe_number": 28, "onset_of_direct_absorption_at_1_per_μm_eV": 3.92, "onset_above_band_gap_eV": 0.05, "onset_of_direct_absorption_at_10_per_μm_eV": 4.28, "direct_absorption_at_589_nm_per_μm": 0, "efficiency_of_an_ideal_solar_cell_0.5_μm_thick_by_direct_absorption_percent": 0.1}, "ground_state": {"method": "r²SCAN", "program": "dft", "energy_above_hull_meV_per_atom": 0, "magnetic_order": "none"}, "notes_on_the_results": {"notes": ["Every transition is moved up by 1.66 eV, which makes the least direct gap 3.90 eV, as in HSE06. The band gap in HSE06 is 3.87 eV, and without phonons nothing is absorbed between the two.", "The transition across r²SCAN's least direct gap, at the zone-boundary point k = (0.5, 0.5, 0.5), is forbidden or nearly so: its Kane energy 2|p|²/m is under 0.01 eV. No transition at that point up to 3.0 eV higher has a mean Kane energy of 1 eV.", "The polarisations' onsets lie close together: their spread, from where one reaches 1 per μm to where all do, is 0.05 eV.", "Up to 11 eV, the mean ε₂, smoothed, has peaks of 1.0 at 4.3 eV, 2.3 at 5.5 eV and 2.4 at 8.1 eV.", "With an empty 5f shell, the real absorption can begin far under HSE06's gap. UO₃'s begins about 1 eV under it (Wei et al., Chem. Sci. 16, 6744, 2025), and uranyl salts absorb from 2.5 eV (Skrodzki et al., Sci. Rep. 8, 11629, 2018), though our HSE06 gives UO₂F₂ a gap of 5.0 eV. If p, d or f levels of uranium and Te form a band edge, spin–orbit coupling mixes them, which can brighten a weak or forbidden transition, though not one that parity forbids. r²SCAN misplaces the f levels of uranium, so the transitions from or to them are unreliable.", "Spin–orbit coupling, which is left out, narrows the least direct gap by 0.23 eV, and may move the onsets by as much."]}, "run_times": {"this_property": ["HSE06 single point with band energies (22 atoms, 45 k-points, bands at 7 k-points): 3.1 min on 16 vCPUs (AMD EPYC).", "r²SCAN single point with independent-particle optics, 2 runs (22 atoms, 60 k-points): 52 s (1 k-point for the optics, 56 empty bands) and 19 min (89 empty bands) on 4 vCPUs (AMD EPYC).", "Together these used 2.2 vCPU-hours."]}}